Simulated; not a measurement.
{"formula": "KNpSnCl6", "space_group": "P-31c", "property": "magnetic ground state among collinear orders", "method": {"name": "r²SCAN+rVV10", "program": "dft", "known_error": "On compounds of Ce, Yb and the actinides in our tests, it told rightly whether a magnet has a net moment or is an antiferromagnet in 29 of 41, and gave moments to 30 of 43 that have no magnetic order."}, "notes": ["The moments are spins alone, and a site's is that within a sphere whose radius is about 0.4 of its atom's shortest bond.", "The values with spin–orbit coupling rest on a further run, with no atom moved and the spins started along c. All the others leave it out. A small change in an actinide's spin doesn't show that the coupling matters little.", "A partly filled 5f shell has several states in r²SCAN, and a calculation can end in one that is up to 0.1 eV per atom above the lowest, with another gap and another ranking of the magnetic orders.", "The moments on neptunium are the spins alone, without the orbital moment, which opposes the spin and is usually as large or larger. The real moments on neptunium, and their order, may be quite different, or they may vanish.", "r²SCAN puts the filled 5f levels of neptunium too high and the empty ones too low, so the real gap may be much wider than r²SCAN's, as it was by 1.5 to 2 eV in our tests of three dioxides.", "With spin–orbit coupling a gap in r²SCAN+rVV10 is usually too narrow, so it needn't be nearer the real one than the gap without."], "caution": "Some of these results are doubtful; see the notes after them.", "values": {"magnetic_order": "ferromagnetic", "kind_of_order_is_decided_in_this_method": false, "net_moment_μB_per_formula_unit": 4.0, "magnetisation_T": 0.16, "site_moments_μB": {"Np": 3.69}, "with_spin_orbit": {"sizes_of_spin_moments_μB": {"Np": 3.56}, "net_spin_moment_μB_per_formula_unit": 3.88}, "without_it_on_the_same_k_points": {"sizes_of_spin_moments_μB": {"Np": 3.69}, "net_spin_moment_μB_per_formula_unit": 4.0}, "list_of_orders_from_another_structure_or_filling": [{"order": "spins opposed in 2/3 of the Np–Np pairs at 7.38 Å and 1/3 at 7.50 Å", "energy_meV_per_magnetic_atom": -64}, {"order": "spins opposed in 2/3 of the Np–Np pairs at 7.38 Å and half at 7.50 Å", "energy_meV_per_magnetic_atom": -63}, {"order": "spins opposed in 2/3 of the Np–Np pairs at 7.38 Å and 2/3 at 7.50 Å", "energy_meV_per_magnetic_atom": -62}, {"order": "spins opposed in none of the Np–Np pairs at 7.38 Å and all at 7.50 Å", "energy_meV_per_magnetic_atom": 0.0}, {"order": "parallel spins", "energy_meV_per_magnetic_atom": 0}]}, "structure": {"cell": {"a": 7.331, "c": 12.502}, "sites": [["K", "2b", 0, 0, 0], ["Np", "2c", "1/3", "2/3", 0.25], ["Sn", "2d", "2/3", "1/3", 0.25], ["Cl", "12i", 0.0089, 0.3658, 0.1293]], "relaxed_in": "r²SCAN+rVV10", "starting_structure": "a calculated one from the Alexandria database"}, "ground_state": {"method": "r²SCAN+rVV10", "program": "dft", "energy_above_hull_meV_per_atom": 84}, "notes_on_the_results": {"notes": ["By their coarse meshes of k-points, the list's energies can be several meV off.", "The magnetic order is undecided, since the lowest states are too close to rank with confidence. One of them has opposed spins and no net moment, and the values are for another.", "This is the lowest state found from six collinear starts. The list's distances and energies, per Np, are from rougher runs with fewer k-points, on the structure to which parallel spins first relaxed. With the two compared states relaxed and with the full k-points, the best other state (spins opposed in none of the pairs at 7.38 Å and all at 7.50 Å) lies within 0.1 meV per Np of it. The list leaves out further states, from 0.0 up.", "Parallel spins gain 73 meV per Np by a distortion that changes the crystal's symmetry, to which an opposed order led, and the comparison allows for that. Much of that gain may come from another filling of the f orbitals, and not from the atoms' moves.", "A distortion to a lower symmetry strains the crystal by up to 0.7% and shifts atoms by up to 0.04 Å, which is averaged out in the structure that is given.", "The list is from before parallel spins gained 73 meV per Np, so its differences hold much of that gain, and aren't couplings of the spins."]}}